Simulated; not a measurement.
{"formula": "PrTm3S6", "space_group": "P2_1/m", "property": "infrared spectrum", "method": {"name": "r²SCAN, from the harmonic vibrations at Γ and the Born charges", "program": "our DFT code", "known_error": "In our tests of r²SCAN on 200 measured infrared and Raman lines of 41 crystals, half of the frequencies were within 1.6% and nine in ten within 7%, soft ones worst, but no intensity was compared with a measurement; none of those tests used our PAW files with 4f in the core."}, "notes": ["By symmetry, the optical modes are 20Ag + 10Bg, seen in Raman spectra alone; and 9Au + 18Bu, seen in infrared spectra alone.", "Only a few kinds of bond are examined in naming a mode's motion, so it may also stretch others.", "The lines are at their harmonic, transverse frequencies. Stability away from Γ wasn't calculated. Intensities are areas, averaged over directions and for a mole of the formula as it's written. A relative one has the largest as 100, and is null where symmetry forbids the line. Brackets give the direction of the field that is absorbed. Only the main shares of the kinetic energy are given.", "The remaining notes are on the crystal's structure and ground state.", "Pr and Tm are calculated as trivalent, with their 4f electrons held in the core, so those moments and levels are left out. Their PAW files are pslibrary's, regenerated with an added f projector that was set by agreement with VASP.", "Tm's empty 4f level may really lie below the conduction band, and narrow the gap.", "The gap in r²SCAN is typically 20 to 30% too narrow, by our tests."], "structure": {"cell": {"a": 10.973, "b": 3.949, "c": 11.239, "beta": 108.91}, "sites": [["Pr", "2e", 0.0505, 0.25, 0.1965], ["Tm", "2e", 0.1616, 0.25, 0.5877], ["Tm", "2e", 0.4436, 0.25, 0.3333], ["Tm", "2e", 0.6792, 0.25, 0.0015], ["S", "2e", 0.121, 0.25, 0.9638], ["S", "2e", 0.3933, 0.25, 0.5571], ["S", "2e", 0.4777, 0.25, 0.1115], ["S", "2e", 0.731, 0.25, 0.7706], ["S", "2e", 0.8009, 0.25, 0.2514], ["S", "2e", 0.9182, 0.25, 0.5914]], "relaxed_in": "r²SCAN", "starting_structure": "a calculated one from the Materials Project"}, "values": {"infrared_active_lines": 27, "strongest_line_cm-1": 189, "its_intensity_km_per_mol": 1194, "total_intensity_km_per_mol": 4809, "highest_polar_longitudinal_frequency_cm-1": 352, "lines": [{"frequency_cm-1": 44, "symmetry": "Au (∥ b)", "relative_intensity": 0, "raman_active": false, "kinetic_energy": "Tm 80%, S 17%"}, {"frequency_cm-1": 59, "symmetry": "Au (∥ b)", "relative_intensity": 0, "raman_active": false, "kinetic_energy": "Tm 88%"}, {"frequency_cm-1": 62, "symmetry": "Bg", "relative_intensity": null, "raman_active": true, "kinetic_energy": "Tm 89%"}, {"frequency_cm-1": 62, "symmetry": "Ag", "relative_intensity": null, "raman_active": true, "kinetic_energy": "Tm 76%, Pr 15%"}, {"frequency_cm-1": 65, "symmetry": "Bu (⊥ b)", "relative_intensity": 0, "raman_active": false, "kinetic_energy": "Tm 75%"}, {"frequency_cm-1": 67, "symmetry": "Bg", "relative_intensity": null, "raman_active": true, "kinetic_energy": "Tm 87%"}, {"frequency_cm-1": 70, "symmetry": "Bu (⊥ b)", "relative_intensity": 0, "raman_active": false, "kinetic_energy": "Tm 68%, Pr 22%"}, {"frequency_cm-1": 70, "symmetry": "Ag", "relative_intensity": null, "raman_active": true, "kinetic_energy": "Tm 83%"}, {"frequency_cm-1": 72, "symmetry": "Bg", "relative_intensity": null, "raman_active": true, "kinetic_energy": "Tm 83%"}, {"frequency_cm-1": 79, "symmetry": "Au (∥ b)", "relative_intensity": 0, "raman_active": false, "kinetic_energy": "Pr 69%, Tm 25%"}, {"frequency_cm-1": 82, "symmetry": "Ag", "relative_intensity": null, "raman_active": true, "kinetic_energy": "Tm 79%"}, {"frequency_cm-1": 83, "symmetry": "Bg", "relative_intensity": null, "raman_active": true, "kinetic_energy": "Pr 83%"}, {"frequency_cm-1": 98, "symmetry": "Bu (⊥ b)", "relative_intensity": 0, "raman_active": false, "kinetic_energy": "Tm 67%, Pr 20%"}, {"frequency_cm-1": 101, "symmetry": "Ag", "relative_intensity": null, "raman_active": true, "kinetic_energy": "Tm 59%, Pr 29%"}, {"frequency_cm-1": 113, "symmetry": "Ag", "relative_intensity": null, "raman_active": true, "kinetic_energy": "Tm 88%"}, {"frequency_cm-1": 118, "symmetry": "Bu (⊥ b)", "relative_intensity": 2, "raman_active": false, "kinetic_energy": "Tm 80%"}, {"frequency_cm-1": 126, "symmetry": "Ag", "relative_intensity": null, "raman_active": true, "kinetic_energy": "Tm 68%, Pr 23%"}, {"frequency_cm-1": 127, "symmetry": "Bu (⊥ b)", "relative_intensity": 0, "raman_active": false, "kinetic_energy": "Tm 48%, Pr 39%"}, {"frequency_cm-1": 128, "symmetry": "Ag", "relative_intensity": null, "raman_active": true, "kinetic_energy": "Pr 65%, Tm 28%"}, {"frequency_cm-1": 135, "symmetry": "Bu (⊥ b)", "relative_intensity": 1, "raman_active": false, "kinetic_energy": "Tm 58%, Pr 30%"}, {"frequency_cm-1": 151, "symmetry": "Ag", "relative_intensity": null, "raman_active": true, "kinetic_energy": "Tm 48%, Pr 26%, S 25%"}, {"frequency_cm-1": 177, "symmetry": "Ag", "relative_intensity": null, "raman_active": true, "kinetic_energy": "S 76%, Tm 15%"}, {"frequency_cm-1": 179, "symmetry": "Bu (⊥ b)", "relative_intensity": 50, "raman_active": false, "kinetic_energy": "S 81%"}, {"frequency_cm-1": 182, "symmetry": "Bu (⊥ b)", "relative_intensity": 54, "raman_active": false, "kinetic_energy": "S 81%"}, {"frequency_cm-1": 189, "symmetry": "Au (∥ b)", "relative_intensity": 100, "raman_active": false, "kinetic_energy": "S 82%", "motion": "stretches Tm–S"}, {"frequency_cm-1": 192, "symmetry": "Au (∥ b)", "relative_intensity": 29, "raman_active": false, "kinetic_energy": "S 87%", "motion": "stretches Tm–S"}, {"frequency_cm-1": 199, "symmetry": "Ag", "relative_intensity": null, "raman_active": true, "kinetic_energy": "S 90%", "motion": "stretches Tm–S"}, {"frequency_cm-1": 204, "symmetry": "Bg", "relative_intensity": null, "raman_active": true, "kinetic_energy": "S 93%", "motion": "stretches Tm–S"}, {"frequency_cm-1": 206, "symmetry": "Au (∥ b)", "relative_intensity": 3, "raman_active": false, "kinetic_energy": "S 90%", "motion": "stretches Tm–S"}, {"frequency_cm-1": 206, "symmetry": "Bu (⊥ b)", "relative_intensity": 20, "raman_active": false, "kinetic_energy": "S 91%", "motion": "stretches Tm–S"}, {"frequency_cm-1": 210, "symmetry": "Bu (⊥ b)", "relative_intensity": 46, "raman_active": false, "kinetic_energy": "S 88%", "motion": "stretches Tm–S"}, {"frequency_cm-1": 216, "symmetry": "Ag", "relative_intensity": null, "raman_active": true, "kinetic_energy": "S 87%", "motion": "stretches Tm–S"}, {"frequency_cm-1": 218, "symmetry": "Bg", "relative_intensity": null, "raman_active": true, "kinetic_energy": "S 94%", "motion": "stretches Tm–S"}, {"frequency_cm-1": 222, "symmetry": "Au (∥ b)", "relative_intensity": 6, "raman_active": false, "kinetic_energy": "S 93%", "motion": "stretches Tm–S"}, {"frequency_cm-1": 223, "symmetry": "Ag", "relative_intensity": null, "raman_active": true, "kinetic_energy": "S 93%", "motion": "stretches Tm–S"}, {"frequency_cm-1": 223, "symmetry": "Bg", "relative_intensity": null, "raman_active": true, "kinetic_energy": "S 96%", "motion": "stretches Tm–S"}, {"frequency_cm-1": 227, "symmetry": "Bu (⊥ b)", "relative_intensity": 33, "raman_active": false, "kinetic_energy": "S 86%", "motion": "stretches Tm–S"}, {"frequency_cm-1": 229, "symmetry": "Bg", "relative_intensity": null, "raman_active": true, "kinetic_energy": "S 98%", "motion": "stretches Tm–S"}, {"frequency_cm-1": 232, "symmetry": "Au (∥ b)", "relative_intensity": 0, "raman_active": false, "kinetic_energy": "S 97%", "motion": "stretches Tm–S"}, {"frequency_cm-1": 235, "symmetry": "Bu (⊥ b)", "relative_intensity": 28, "raman_active": false, "kinetic_energy": "S 90%", "motion": "stretches Tm–S"}, {"frequency_cm-1": 239, "symmetry": "Ag", "relative_intensity": null, "raman_active": true, "kinetic_energy": "S 98%"}, {"frequency_cm-1": 248, "symmetry": "Bg", "relative_intensity": null, "raman_active": true, "kinetic_energy": "S 93%", "motion": "stretches Tm–S"}, {"frequency_cm-1": 250, "symmetry": "Ag", "relative_intensity": null, "raman_active": true, "kinetic_energy": "S 96%"}, {"frequency_cm-1": 252, "symmetry": "Au (∥ b)", "relative_intensity": 6, "raman_active": false, "kinetic_energy": "S 95%", "motion": "stretches Tm–S"}, {"frequency_cm-1": 252, "symmetry": "Bu (⊥ b)", "relative_intensity": 7, "raman_active": false, "kinetic_energy": "S 93%", "motion": "stretches Tm–S"}, {"frequency_cm-1": 253, "symmetry": "Bg", "relative_intensity": null, "raman_active": true, "kinetic_energy": "S 94%", "motion": "stretches Tm–S"}, {"frequency_cm-1": 257, "symmetry": "Ag", "relative_intensity": null, "raman_active": true, "kinetic_energy": "S 97%", "motion": "stretches Tm–S"}, {"frequency_cm-1": 269, "symmetry": "Ag", "relative_intensity": null, "raman_active": true, "kinetic_energy": "S 92%", "motion": "stretches Tm–S"}, {"frequency_cm-1": 282, "symmetry": "Bu (⊥ b)", "relative_intensity": 0, "raman_active": false, "kinetic_energy": "S 98%", "motion": "stretches Tm–S"}, {"frequency_cm-1": 289, "symmetry": "Bu (⊥ b)", "relative_intensity": 0, "raman_active": false, "kinetic_energy": "S 91%", "motion": "stretches Tm–S"}, {"frequency_cm-1": 296, "symmetry": "Ag", "relative_intensity": null, "raman_active": true, "kinetic_energy": "S 96%", "motion": "stretches Tm–S"}, {"frequency_cm-1": 300, "symmetry": "Bu (⊥ b)", "relative_intensity": 1, "raman_active": false, "kinetic_energy": "S 94%"}, {"frequency_cm-1": 306, "symmetry": "Ag", "relative_intensity": null, "raman_active": true, "kinetic_energy": "S 96%", "motion": "stretches Tm–S"}, {"frequency_cm-1": 310, "symmetry": "Bu (⊥ b)", "relative_intensity": 7, "raman_active": false, "kinetic_energy": "S 94%", "motion": "stretches Tm–S"}, {"frequency_cm-1": 336, "symmetry": "Bu (⊥ b)", "relative_intensity": 9, "raman_active": false, "kinetic_energy": "S 97%", "motion": "stretches Tm–S"}, {"frequency_cm-1": 338, "symmetry": "Ag", "relative_intensity": null, "raman_active": true, "kinetic_energy": "S 96%", "motion": "stretches Tm–S"}, {"frequency_cm-1": 348, "symmetry": "Ag", "relative_intensity": null, "raman_active": true, "kinetic_energy": "S 95%", "motion": "stretches Tm–S"}]}, "ground_state": {"method": "r²SCAN", "program": "our DFT code", "energy_above_hull_meV_per_atom": 0, "magnetic_order_without_4f_moments": "none"}, "notes_on_the_results": {"notes": ["The Born charges, as means over directions and each element's atoms, are 3.89 for Pr, 3.84 for Tm and −2.57 for S. A line's dipole needn't follow from the mean Born charges, since their principal values run from 3.05 to 4.54 for Tm and from −3.25 to −1.81 for S."]}, "run_times": {"this_property": ["Our DFT code, r²SCAN DFPT Γ-point phonons, permittivity and Born charges with their ground state (20 atoms, 48 k-points, 336-point k-mesh for the field's response in a reduced basis): 25 min on 16 vCPUs (AMD EPYC)."]}}